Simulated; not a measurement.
{"formula": "SrZrO3", "space_group": "Pnma", "property": "core-level binding energy in X-ray photoemission", "of": {"line": "Sr 3d5/2"}, "method": {"name": "HSE06 without the valence electrons' spin–orbit coupling, with a core electron taken out of one atom in a supercell of 80 atoms, and the valence electrons relaxed (ΔSCF)", "program": "dft", "known_error": "In our tests without moments, this calculation in HSE06 put 15 measured lines of elements past Ti too low by 0.4 to 2.8 eV, so only differences between one element's crystals should be set against measurements."}, "notes": ["The hole leaves the supercell charged. The DFT code adds 0.47 eV for its periodic images, with the electrons' permittivity of 4.2 to 4.3 that it gives in r²SCAN.", "Counted from the valence band's top, an energy tells as much of that top as of the atom's charge, and a spectrum that is counted from the Fermi level would lie higher.", "The energies are the calculation's own, with no measured line to set their scale. In the supercell, the DFT code's search for a lower state of the electrons was off. Satellites, vibrations and surfaces are left out.", "The remaining notes are on the crystal's structure and ground state.", "The gap in r²SCAN is typically 20 to 30% too narrow, by our tests."], "values": {"binding_energy_from_the_valence_band_top_eV": 129.34, "counted_from": "the valence band's top"}, "structure": {"cell": {"a": 5.839, "b": 8.209, "c": 5.794}, "sites": [["Sr", "4c", 0.0303, 0.25, 0.4933], ["Zr", "4a", 0, 0, 0], ["O", "4c", 0.4814, 0.25, 0.5744], ["O", "8d", 0.2147, 0.5393, 0.7145]], "relaxed_in": "r²SCAN", "starting_structure": "a measured one from the Crystallography Open Database"}, "ground_state": {"method": "r²SCAN", "program": "dft", "energy_above_hull_meV_per_atom": 0, "magnetic_order": "none"}, "notes_on_the_results": {"notes": ["The same calculation in plain r²SCAN gives 131.42 eV. Part of that difference is the core's own, and alike in all of the element's crystals."]}, "run_times": {"this_property": ["HSE06 single point (20 atoms, 16 k-points): 11 s on 16 vCPUs (AMD EPYC).", "r²SCAN DFPT permittivity and Born charges with their ground state (20 atoms, 36 k-points, further k-points of its own for the field's response): 1.8 min on 4 vCPUs (Intel Xeon).", "pydefect, image-charge correction: 2 s on 4 vCPUs (Intel Xeon).", "HSE06 ΔSCF core-level binding energy from a ground state and a spin-polarised core-hole run (80 atoms, 4 k-points): 28 min on 32 vCPUs (AMD EPYC).", "r²SCAN single point (20 atoms, 16 k-points): 9 s on 4 vCPUs (AMD EPYC).", "r²SCAN ΔSCF core-level binding energy from a ground state and a spin-polarised core-hole run (80 atoms, 4 k-points): 73 s on 16 vCPUs (AMD EPYC).", "Together these used 16 vCPU-hours."]}}